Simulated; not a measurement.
{"title": "Selective deposition: binding and first reactions of Mo(cht)(CO)₃ [tricarbonyl(cycloheptatriene)molybdenum] on Cu₂O(100) with 5.6 bridging OH per nm² (a model of copper's native oxide)", "notation": "A star marks what is bound to the surface. ·H marks a molecule or ligand that has taken up a hydrogen. cht is cycloheptatriene and CO is carbonyl.", "series": [{"series": "Selective deposition: Mo(cht)(CO)₃ [tricarbonyl(cycloheptatriene)molybdenum] on each surface", "what_changes": "the surface"}, {"series": "Selective deposition: each precursor on Cu₂O(100) with 5.6 bridging OH per nm² (a model of copper's native oxide)", "what_changes": "the precursor"}], "method": {"slab": "The slab was cut from the bulk crystal, with 4 planes of Cu, and an H on each outer O of both sides, so that every Cu is Cu(I) with two bonds. The whole slab was relaxed, and its lower half then held. Three anneals of 1.5 ps from 550 K in r²SCAN+rVV10 found no lower form. For this record DFT relaxed all but the 56 held atoms of the slab's 120 (Cu₆₄H₁₆O₄₀), in a periodic cell of 11.96 by 11.96 Å at 90° (1.43 nm²) that is 30 Å high.", "dft": "Plane-wave PAW DFT, with a cutoff of 540 eV (around which the plane waves fade out), the Γ point alone, Gaussian smearing of 0.01 eV and a dipole correction. Each gas is one molecule in a box, at the same cutoff. Structures were converged on r²SCAN+rVV10's own forces, to 0.03 eV/Å unless a doubt says otherwise, by our optimiser, in which a learned potential only chooses the next point. Each energy is then a single point with a search for lower electronic states, magnetic ones included. The values in HSE06-D3(BJ), optB88-vdW and rev-vdW-DF2 are such single points on r²SCAN+rVV10's structures, and not those methods' own minima or saddles. ωB97M-V was run only where r²SCAN+rVV10 gives the slab a gap of over 1.2 eV in all the states concerned.", "search_for_poses": "Poses of the whole molecule were proposed by the learned potential PET-MAD-S 1.6.0 and another learned potential, from 240 starts and by brief heating. DFT relaxed 7 of the lowest. The bound state is the lowest that stayed whole, of those and of the reactions' own starts, and a lower one may exist.", "search_for_reactions": "The sorts of reaction were chosen by rule, from the molecule's groups and the face's sites. Each was searched with the potential PET-MAD (PET-MAD-S 1.6, learned from r²SCAN without spin), with D3(BJ) added, from many docked starts at a few sites of each kind and from the lowest poses, by climbing from half-made bonds and by driving them. A second search with a learned potential proposed further paths. DFT followed the likeliest paths of the likeliest sorts, going by their tops and by how firmly their products are held. A product is its own path's, and a lower one may lie at another site. A saddle has a negative curvature in DFT, and was followed down on both sides. No barrier was searched for between the gas, the bound state and a path's own start. A lower path, or another reaction altogether, may exist.", "warnings": "The optimiser's points go through the program's interface for dynamics, which can warn of a trajectory's energy whenever the search jumps to an unrelated structure. A real change of electronic state at a given structure shows against its single point, and is then listed as a doubt.", "states": "All of these are r²SCAN+rVV10's, unless a key names another method. An atom's number is its place in the cell, and a bonded neighbour is any atom within about 1.3 times the sum of the covalent radii, which at a saddle can be a mere contact. Energies count from the surface before the step, with any arriving gas far away. An imaginary wavenumber is from DFT's curvature along a direction that the optimiser's model gave, so its size is a lower limit. A slab's gap and edges are those of the whole thin slab at its k-points, surface states and underside included, so they aren't the material's own. Where a molecule has no bound empty level, its LUMO is a state of its box. The dipole is the whole cell's, and is positive where its positive end is on top. Lists of vibrations hold the other atoms still, and so can give a smaller imaginary one. Positions are those of the molecule and the atoms that hold it, with the vacuum along +z."}, "known_errors": ["This method's transition states missed our check against measurements: r²SCAN+rVV10 put 18 of 19, mostly of small molecules on silicon and metals, lower against the gas than experiments do, and was off by 0.38 eV on average (76% of their mean size, or 3.7 decades in a rate at 250 °C), and rev-vdW-DF2 by 0.30 eV (59%). A second check judged r²SCAN+rVV10's mean errors by pass marks that we fixed beforehand. Its measurements are mostly of small molecules, and its desorptions mostly of weakly bound ones, near 200 K. The 55 free-energy barriers to desorption from metals were 22% off, mostly too high, which passes, but is no better than guessing one value for all (rev-vdW-DF2 was 30% off, mostly too low, and misses). Without Au and Ag r²SCAN+rVV10's error is 32%, which would miss. The 31 on bare oxides and graphite were 18% off, which passes (rev-vdW-DF2 was 29% off, and misses). The 20 prefactors of desorption were 1.5 decades off, mostly too high, which only just passes, but is no better than guessing one value for all. The 16 free-energy barriers to a first reaction on metals were 26% off, mostly too low, which misses (rev-vdW-DF2 was 26% off, mostly too low, and misses). The 14 free-energy barriers to a layer's decomposition on metals were 51% off, mostly too high, which misses, and is no better than guessing one value for all (rev-vdW-DF2 was 50% off, and misses). The worst was four times too high, in a perfect layer that left its fragments no free site, and 3 more layers gave no value. The 10 chances that a precursor reacts at a collision were 4.2 decades off, too high in 8, which misses, and is no better than guessing one value for all (rev-vdW-DF2 was 4.0 decades off, too high in 8, and misses). About half of those references are our estimates from the dose that saturates a face, whereas the calculation is for its best site. The 12 chances that H₂ or CH₄ reacts at a collision with a metal were 1.6 decades off, too high in 12, which passes (rev-vdW-DF2 was 1.0 decades off, too high in 10, and passes). The 43 full layers' densities were 27% off, which misses. On metals the outcome was right for 42 of 43 molecules that react on heating, and 18 of 27 that leave whole, which misses. Another 5 of its slowest cases hadn't ended. No rate was checked for a precursor of Mo, Ru or Hf, on a native oxide, or for any precursor on a layer.", "In r²SCAN+rVV10, 39 bound states moved by 0.02 eV on average (1% of the binding), and by 0.2 eV at most. The tops of 34 fastest reactions moved by 0.11 eV (11% of the barrier): four were lower by 0.1 to 0.5 eV, and three were higher, the worst by 0.8 and 1.2 eV. Once a slower reaction's top fell by 0.5 eV, which made it the fastest. Both searches share their potentials and their rules for sites, so they can miss the same path.", "Outside the rates, energies are electronic ones, extrapolated to no smearing, with no zero-point, thermal or entropy terms and no spin–orbit coupling. They hold for this slab and coverage, and the slab's size wasn't varied for this case.", "The face is one ideal slab, without steps, defects or impurities other than any that its description names, and it carries one such molecule in each cell.", "These are calculated steps on ideal slabs, and no forecast of whether or where a film grows, even where the methods agree. A rule that we built on such steps called 22 of 50 published cases of selective deposition rightly (44%), where always saying “no selectivity” gets 25."], "doubts": ["A real native oxide is disordered, can have Cu(II) at its top, and has the metal beneath it. This slab has none of those, and no Cu that lacks a bond.", "The loss of its triene wasn't among the sorts that were searched, and might be faster than any that is given."], "binding": {"value": {"quantity": "adsorption energy, which is negative where it binds. With its sign turned it's the barrier to desorption, if none lies in the way of adsorption", "eV": {"r²SCAN+rVV10": -0.97, "HSE06-D3(BJ)": -1.07, "optB88-vdW": -0.99, "rev-vdW-DF2": -0.77}, "agreement": "The slab's 4 methods with dispersion agree on the sign, and span 0.30 eV, or 31% of r²SCAN+rVV10's value."}, "relaxed_poses_above_the_lowest_in_r²SCAN+rVV10_eV": "0.00, 0.01, 0.04, 0.14, 0.16, 0.27, 0.27. These are the relaxations' own energies, before any search for a lower magnetic state.", "held_by": "2 hydrogen bonds between its O and the face's H", "shortest_distances_Å": {"its O to the face's H": 2.0}, "states": {"the surface alone": {"bonded_neighbours_Å": {"H113": "O97 0.97", "H117": "O101 0.97"}, "bader_charges_e": {"H113": 0.57, "H117": 0.57}, "gap_eV": {"r²SCAN+rVV10": 1.15, "HSE06-D3(BJ)": 2.39}, "band_edges_from_the_vacuum_eV": {"r²SCAN+rVV10": {"highest_filled": -4.16, "lowest_empty": -3.0}, "HSE06-D3(BJ)": {"highest_filled": -4.9, "lowest_empty": -2.51}}, "dipole_e_Å": 0.01}, "the free molecule": {"bonded_neighbours_Å": {"Mo121": "9 C at 1.97 to 2.45", "O140": "C139 1.15"}, "bader_charges_e": {"Mo121": 1.34, "O140": -1.2}, "homo_lumo_gap_eV": {"r²SCAN+rVV10": 2.43, "HSE06-D3(BJ)": 3.2}}, "the bound molecule": {"bonded_neighbours_Å": {"H113": "O97 0.97", "H117": "O101 0.97", "Mo121": "9 C at 1.95 to 2.46", "O140": "C139 1.16"}, "bader_charges_e": {"H113": 0.56, "H117": 0.6, "Mo121": 1.34, "O140": -1.25, "sum over the atoms from the gas": -0.02}, "gap_eV": {"r²SCAN+rVV10": 1.02, "HSE06-D3(BJ)": 2.12}, "dipole_e_Å": 0.29}}, "vibrations": {"method": "r²SCAN+rVV10, harmonic, with imaginary wavenumbers written as negative", "moving_atoms": "C10H9MoO3", "zero_point_energy_less_the_reactants_eV": 0.02, "wavenumbers_per_cm": [3622, 3172, 3168, 3165, 3148, 3144, 3108, 3093, 2983, 2022, 1961, 1903, 1564, 1546, 1496, 1470, 1465, 1425, 1378, 1331, 1257, 1247, 1227, 1200, 1095, 1015, 1004, 984, 967, 945, 934, 897, 887, 858, 845, 808, 787, 711, 642, 631, 607, 603, 569, 517, 509, 504, 481, 465, 460, 445, 432, 426, 374, 279, 252, 242, 170, 108, 106, 98, 88, 78, 65, 57, 46, 36, 31, 26, 16]}, "positions_Å": "O97 3.09 5.97 14.88; O101 -3.19 5.98 15.04; H113 2.39 6.00 15.55; H117 -2.44 5.99 15.65; Mo121 1.80 6.80 18.30; C122 3.06 8.68 20.23; C123 3.63 7.33 19.85; C124 4.13 7.03 18.60; C125 3.80 7.68 17.36; C126 2.79 8.61 17.12; C127 1.83 9.14 18.04; C128 1.83 8.99 19.41; H129 2.79 8.66 21.28; H130 3.82 9.47 20.11; H131 3.86 6.64 20.65; H132 4.74 6.14 18.50; H133 4.33 7.33 16.48; H134 2.62 8.88 16.07; H135 0.97 9.61 17.58; H136 0.95 9.33 19.95; C137 1.99 4.94 17.69; O138 2.02 3.85 17.29; C139 0.11 6.71 17.33; O140 -0.92 6.61 16.79; C141 0.84 6.13 19.89; O142 0.30 5.78 20.85"}, "reactions": [{"sort": "loss of its CO to the gas", "equation": "Mo(cht)(CO)₃ → Mo(cht)(CO)₂* + CO", "reacting_bonds": {"where_the_path's_search_began": "at an OH bonded to two Cu", "bonds_to_form": ["Mo121–O102"], "bonds_to_break": ["Mo121–C139"]}, "outcome": "One saddle was found on the path.", "values": [{"quantity": "barrier, from the bound molecule to the highest saddle", "eV": {"r²SCAN+rVV10": 1.32, "HSE06-D3(BJ)": 1.59, "optB88-vdW": 1.47, "rev-vdW-DF2": 1.51}, "agreement": "The slab's 4 methods with dispersion span 0.27 eV, or 20% of r²SCAN+rVV10's value."}, {"quantity": "energy of the highest saddle, from the reactants apart", "eV": {"r²SCAN+rVV10": 0.35, "HSE06-D3(BJ)": 0.52, "optB88-vdW": 0.48, "rev-vdW-DF2": 0.74}, "agreement": "The slab's 4 methods with dispersion agree on the sign, and span 0.39 eV, or 111% of r²SCAN+rVV10's value."}, {"quantity": "reaction energy with all the products on the surface, from the reactants apart", "eV": {"r²SCAN+rVV10": -0.32, "HSE06-D3(BJ)": -0.08, "optB88-vdW": -0.05, "rev-vdW-DF2": 0.2}, "agreement": "The slab's 4 methods with dispersion disagree on the sign, and span 0.52 eV, or 162% of r²SCAN+rVV10's value."}, {"quantity": "reaction energy with the by-product in the gas, from the reactants apart", "eV": {"r²SCAN+rVV10": 0.26, "HSE06-D3(BJ)": 0.07, "optB88-vdW": 0.32, "rev-vdW-DF2": 0.55}, "agreement": "The slab's 4 methods with dispersion agree on the sign, and span 0.48 eV, or 185% of r²SCAN+rVV10's value."}, {"quantity": "desorption energy of the by-product, which includes the surface's relaxation afterwards, with no barrier searched for", "eV": {"r²SCAN+rVV10": 0.58, "HSE06-D3(BJ)": 0.15, "optB88-vdW": 0.37, "rev-vdW-DF2": 0.35}, "agreement": "The slab's 4 methods with dispersion agree on the sign, and span 0.43 eV, or 74% of r²SCAN+rVV10's value."}], "states": [{"state": "the path's start", "is": "a minimum", "energy_eV": -0.91, "lengths_Å": {"Mo121–O102": 3.68, "Mo121–C139": 1.96}, "bonded_neighbours_Å": {"O102": "H118 0.97, Cu94 1.83, Cu86 1.84", "Mo121": "9 C at 1.96 to 2.46", "C139": "O140 1.16, Mo121 1.96"}, "bader_charges_e": {"O102": -1.18, "Mo121": 1.33, "C139": 0.82, "sum over the atoms from the gas": -0.01}, "gap_eV": {"r²SCAN+rVV10": 1.03, "HSE06-D3(BJ)": 2.12}, "dipole_e_Å": 0.26}, {"state": "the saddle", "is": "a saddle", "energy_eV": 0.35, "lengths_Å": {"Mo121–O102": 2.37, "Mo121–C139": 2.7}, "angles_deg": {"C139–Mo121–O102": 64}, "imaginary_wavenumber_per_cm": 78, "bonded_neighbours_Å": {"O102": "H118 0.97, Cu94 1.85, Cu86 1.94, Mo121 2.37", "Mo121": "8 C at 1.91 to 2.64, O102 2.37", "C139": "O140 1.15, Cu86 2.09"}, "bader_charges_e": {"O102": -1.19, "Mo121": 1.43, "C139": 0.94}, "gap_eV": {"r²SCAN+rVV10": 1.15, "HSE06-D3(BJ)": 2.38}, "dipole_e_Å": 0.01, "other_bonds_since_the_reactants": "Cu86–C139 formed"}, {"state": "the path's end", "is": "a minimum", "energy_eV": -0.32, "lengths_Å": {"Mo121–O102": 2.26, "Mo121–C139": 3.78}, "bonded_neighbours_Å": {"O102": "H118 0.97, Cu94 1.89, Cu86 2.08, Mo121 2.26", "Mo121": "8 C at 1.91 to 2.60, O102 2.26", "C139": "O140 1.14, Cu86 1.78"}, "bader_charges_e": {"O102": -1.21, "Mo121": 1.41, "C139": 1.06}, "gap_eV": {"r²SCAN+rVV10": 1.15, "HSE06-D3(BJ)": 2.39}, "dipole_e_Å": 0.03, "other_bonds_since_the_reactants": "Cu86–C139 formed"}, {"state": "the surface after the step", "is": "a minimum", "lengths_Å": {"Mo121–O102": 2.26}, "bonded_neighbours_Å": {"O102": "H118 0.97, Cu94 1.88, Cu86 1.89, Mo121 2.26", "Mo121": "8 C at 1.91 to 2.54, O102 2.26"}, "bader_charges_e": {"O102": -1.2, "Mo121": 1.4}, "gap_eV": {"r²SCAN+rVV10": 1.14, "HSE06-D3(BJ)": 2.38}, "band_edges_from_the_vacuum_eV": {"r²SCAN+rVV10": {"highest_filled": -4.12, "lowest_empty": -2.98}, "HSE06-D3(BJ)": {"highest_filled": -4.89, "lowest_empty": -2.5}}, "dipole_e_Å": 0.04}, {"state": "the leaving gas", "is": "a molecule of CO", "bonded_neighbours_Å": {"C139": "O140 1.13"}, "bader_charges_e": {"C139": 1.21}, "homo_lumo_gap_eV": {"r²SCAN+rVV10": 7.82, "HSE06-D3(BJ)": 9.19}}], "vibrations_at_its_top": {"method": "r²SCAN+rVV10, harmonic, with imaginary wavenumbers written as negative", "moving_atoms": "C10H10CuMoO4", "zero_point_energy_less_the_reactants_eV": -0.02, "wavenumbers_per_cm": [3629, 3566, 3161, 3153, 3149, 3134, 3125, 3080, 3070, 2966, 1964, 1926, 1849, 1580, 1503, 1498, 1465, 1452, 1425, 1374, 1326, 1253, 1239, 1218, 1187, 1096, 1017, 999, 991, 962, 949, 926, 895, 887, 886, 849, 835, 832, 783, 757, 716, 703, 617, 597, 580, 550, 541, 532, 512, 504, 492, 458, 438, 431, 365, 353, 343, 281, 249, 237, 223, 181, 177, 171, 139, 123, 109, 106, 92, 79, 70, 66, 54, 48, 46, 37, 27, -84]}, "positions_Å": {"the saddle": "Cu86 0.09 10.55 14.05; Cu94 0.01 7.39 13.77; O102 0.25 8.81 14.92; H118 1.21 8.79 15.09; Mo121 -0.58 9.03 17.13; C122 0.92 9.19 19.66; C123 -0.54 8.90 19.38; C124 -1.02 7.67 18.87; C125 -0.34 6.84 17.95; C126 0.89 7.08 17.31; C127 1.76 8.21 17.47; C128 1.74 9.21 18.40; H129 1.00 10.16 20.14; H130 1.34 8.45 20.36; H131 -1.24 9.45 19.99; H132 -2.04 7.38 19.11; H133 -0.87 5.95 17.62; H134 1.18 6.38 16.53; H135 2.52 8.29 16.69; H136 2.44 10.03 18.26; C137 -2.39 8.83 16.58; O138 -3.54 8.75 16.37; C139 0.38 11.28 15.99; O140 0.58 12.35 16.37; C141 -1.41 10.68 17.70; O142 -1.98 11.62 18.11", "the surface after the step": "Cu86 0.04 10.38 13.84; Cu94 0.05 7.51 13.81; O102 0.28 8.92 15.02; H118 1.23 8.93 15.25; Mo121 -0.77 8.66 17.01; C122 0.98 8.69 19.28; C123 -0.52 8.89 19.21; C124 -1.44 7.83 19.03; C125 -1.23 6.71 18.19; C126 -0.12 6.40 17.38; C127 1.11 7.13 17.26; C128 1.54 8.23 17.96; H129 1.44 9.65 19.53; H130 1.25 7.99 20.08; H131 -0.91 9.74 19.75; H132 -2.45 7.97 19.39; H133 -2.09 6.06 18.07; H134 -0.21 5.52 16.74; H135 1.72 6.81 16.42; H136 2.47 8.68 17.62; C137 -2.62 8.89 16.59; O138 -3.78 9.05 16.47; C141 -0.93 10.60 17.10; O142 -1.13 11.75 17.21"}}, {"sort": "addition of the face's O–H to its cht ligand and its Mo", "equation": "O–H* + Mo(cht)(CO)₃ → O–Mo(CO)₃(cht·H)*", "reacting_bonds": {"where_the_path's_search_began": "at an OH bonded to two Cu, with that group's own hydrogen", "bonds_to_form": ["H114–C123", "Mo121–O98"], "bonds_to_break": ["O98–H114"], "bonds_free_to_break_or_stay": ["Mo121–C123"]}, "outcome": "One saddle was found on the path.", "values": [{"quantity": "barrier, from the bound molecule to the highest saddle", "eV": {"HSE06-D3(BJ)": 1.0, "optB88-vdW": 0.8, "rev-vdW-DF2": 0.83}}, {"quantity": "energy of the highest saddle, from the reactants apart", "eV": {"HSE06-D3(BJ)": -0.08, "optB88-vdW": -0.19, "rev-vdW-DF2": 0.06}}, {"quantity": "reaction energy with all the products on the surface, from the reactants apart", "eV": {"r²SCAN+rVV10": -0.74, "HSE06-D3(BJ)": -0.44, "optB88-vdW": -0.63, "rev-vdW-DF2": -0.34}, "agreement": "The slab's 4 methods with dispersion agree on the sign, and span 0.40 eV, or 54% of r²SCAN+rVV10's value."}], "states": [{"state": "the saddle", "is": "a saddle", "lengths_Å": {"H114–C123": 1.31, "Mo121–O98": 2.2, "O98–H114": 1.29, "Mo121–C123": 3.26}, "angles_deg": {"O98–H114–C123": 153, "Mo121–C123–H114": 54, "H114–O98–Mo121": 98, "C123–Mo121–O98": 51}, "imaginary_wavenumber_per_cm": 1030, "bonded_neighbours_Å": {"O98": "Cu82 1.84, Cu90 1.85, Mo121 2.20", "H114": "C123 1.31", "Mo121": "C139 1.96, C141 1.96, C137 1.99, C126 2.29, C127 2.34, C125 2.50, C128 2.51, O98 2.20", "C123": "H131 1.09, H114 1.31, C124 1.40, C122 1.52"}, "bader_charges_e": {"O98": -1.13, "H114": 0.37, "Mo121": 1.52, "C123": -0.13, "sum over the atoms from the gas": 0.05}, "gap_eV": {"r²SCAN+rVV10": 0.96, "HSE06-D3(BJ)": 1.95}, "dipole_e_Å": 0.17, "other_bonds_since_the_reactants": "Mo121–C124 parted"}, {"state": "the path's end", "is": "a minimum", "energy_eV": -0.74, "lengths_Å": {"H114–C123": 1.1, "Mo121–O98": 2.13, "O98–H114": 2.15, "Mo121–C123": 3.16}, "bonded_neighbours_Å": {"O98": "Cu90 1.80, Cu82 1.81, Mo121 2.13", "H114": "C123 1.10", "Mo121": "8 C at 1.97 to 2.61, O98 2.13", "C123": "H131 1.10, H114 1.10, C124 1.48, C122 1.52"}, "bader_charges_e": {"O98": -1.14, "H114": 0.05, "Mo121": 1.6, "C123": 0.06}, "gap_eV": {"r²SCAN+rVV10": 0.87, "HSE06-D3(BJ)": 1.85}, "dipole_e_Å": 0.34}]}, {"sort": "scission of one of its C–H bonds", "equation": "Mo(cht)(CO)₃ → C₁₀H₇MoO₃* + H*, by C–H scission", "reacting_bonds": {"where_the_path's_search_began": "at a C bonded to two C, one H and one Mo, with the molecule's H brought to an OH bonded to two Cu, and its C to a Cu atom bonded to two O, across the bond between those", "bonds_to_form": ["H134–O100", "C126–Cu84"], "bonds_to_break": ["C126–H134"], "bonds_free_to_break_or_stay": ["O100–Cu84"]}, "outcome": "One saddle was found on the path.", "values": [{"quantity": "barrier, from the bound molecule to the highest saddle", "eV": {"r²SCAN+rVV10": 1.58, "HSE06-D3(BJ)": 1.69, "optB88-vdW": 1.64, "rev-vdW-DF2": 1.58}, "agreement": "The slab's 4 methods with dispersion span 0.11 eV, or 7% of r²SCAN+rVV10's value."}, {"quantity": "energy of the highest saddle, from the reactants apart", "eV": {"r²SCAN+rVV10": 0.61, "HSE06-D3(BJ)": 0.62, "rev-vdW-DF2": 0.81}}, {"quantity": "reaction energy with all the products on the surface, from the reactants apart", "eV": {"r²SCAN+rVV10": 0.27, "HSE06-D3(BJ)": 0.29, "optB88-vdW": 0.35, "rev-vdW-DF2": 0.51}, "agreement": "The slab's 4 methods with dispersion agree on the sign, and span 0.24 eV, or 89% of r²SCAN+rVV10's value."}], "states": [{"state": "the saddle", "is": "a saddle", "energy_eV": 0.61, "lengths_Å": {"H134–O100": 1.33, "C126–Cu84": 1.97, "C126–H134": 1.34, "O100–Cu84": 2.71}, "angles_deg": {"C126–H134–O100": 172, "Cu84–O100–H134": 39, "H134–C126–Cu84": 66, "O100–Cu84–C126": 67}, "imaginary_wavenumber_per_cm": 945, "bonded_neighbours_Å": {"Cu84": "O77 1.85, C126 1.97, Cu89 2.62, Cu90 2.78", "O100": "H116 0.97, Cu92 1.84", "C126": "H134 1.34, C125 1.43, C127 1.45, Cu84 1.97, Mo121 2.40", "H134": "C126 1.34"}, "bader_charges_e": {"Cu84": 0.57, "O100": -1.18, "C126": -0.4, "H134": 0.4, "sum over the atoms from the gas": -0.05}, "gap_eV": {"r²SCAN+rVV10": 0.96, "HSE06-D3(BJ)": 1.97}, "dipole_e_Å": -0.16}, {"state": "the path's end", "is": "a minimum", "energy_eV": 0.27, "lengths_Å": {"H134–O100": 1.0, "C126–Cu84": 1.89, "C126–H134": 2.11, "O100–Cu84": 2.97}, "bonded_neighbours_Å": {"Cu84": "O77 1.86, C126 1.89, Cu89 2.67, Cu90 2.69", "O100": "H116 0.97, H134 1.00, Cu92 1.91", "C126": "C125 1.42, C127 1.45, Cu84 1.89, Mo121 2.47", "H134": "O100 1.00"}, "bader_charges_e": {"Cu84": 0.47, "O100": -1.2, "C126": -0.34, "H134": 0.58, "sum over the atoms from the gas": 0.02}, "gap_eV": {"r²SCAN+rVV10": 1.14, "HSE06-D3(BJ)": 2.34}, "dipole_e_Å": -0.11}]}], "rates": {"about": "Rates are by transition-state theory, from each named method's energies on r²SCAN+rVV10's structures, with a value for each temperature. The spread is the range of the methods' logarithms. rev-vdW-DF2 and optB88-vdW are close kin, so their agreement shows little. Gases are ideal, with their translation, rigid rotation, symmetry number and spin. Calculated vibrations are r²SCAN+rVV10's harmonic ones, of the whole molecule and of the surface's light atoms that it engages. A small imaginary one counts as real, and any under 50 cm⁻¹ is raised to that. Estimated vibrations come from a rule of ours, which turns a gas's rigid motions into soft vibrations and is fitted to calculated ones, so their prefactors are only typical ones. On 919 calculated states, most of them outside that fit, it misses the free energy's thermal part by 12% on average (about 13-fold in a rate at 280 °C), and by far more with bulky ligands, so it's shifted to match a like calculated state where there is one. Every site is taken to cover 0.2 nm², to match the calculated one, to ignore its neighbours and to trap each molecule that strikes it while it's empty. Desorption follows from that by detailed balance. “At once” marks a constant over kT/h, about 10¹³ s⁻¹, where this theory fails and no spread is given. A reaction's rate is how fast an unreacted site is converted for good, if that were its only reaction. A product can fall back until its by-product leaves, or until a further step uses it up, which is assumed to take a second. Only the time that a site spends unreacted is counted, so a rate can exceed that step's. The rate includes the wait for a molecule, so it can't exceed the collisions, and methods that all reach that limit may still differ on the barrier. Tunnelling, other conformers and a weakly bound molecule's free gliding are left out, so the spread isn't the whole error. These are single steps on an ideal face, and not rates of growth.", "celsius": [150, 250, 350, 450], "gas_pressure_Pa": 10, "log10_collisions_with_a_site_per_second": [4.2, 4.1, 4.1, 4.1], "the_whole_molecule": {"vibrations": "calculated", "entropy_of_adsorption_J_per_mol_K_at_250_C_and_1_bar": -192, "desorption": {"log10_prefactor_per_second_at_250_C": 18.0, "arrhenius_activation_energy_eV_at_250_C": {"r²SCAN+rVV10": 0.86, "rev-vdW-DF2": 0.65, "optB88-vdW": 0.88, "HSE06-D3(BJ)": 0.96}, "log10_rate_constant_per_second": {"r²SCAN+rVV10": [7.7, 9.7, 11.0, 11.9], "rev-vdW-DF2": [10.2, 11.7, 12.7, "at once"], "optB88-vdW": [7.5, 9.5, 10.9, 11.8], "HSE06-D3(BJ)": [6.5, 8.7, 10.2, 11.2], "spread": [3.7, 3.0, 2.5, null]}}, "log10_share_of_sites_taken_if_it_did_not_react": {"r²SCAN+rVV10": [-3.5, -5.5, -6.9, -7.8], "rev-vdW-DF2": [-6.0, -7.5, -8.6, -9.3], "optB88-vdW": [-3.3, -5.4, -6.7, -7.7], "HSE06-D3(BJ)": [-2.3, -4.6, -6.1, -7.1], "spread": [3.7, 2.9, 2.5, 2.2]}}, "reactions": [{"equation": "Mo(cht)(CO)₃ → Mo(cht)(CO)₂* + CO", "vibrations": "calculated", "over_its_transition_state_from_the_bound_molecule": {"log10_prefactor_per_second_at_250_C": 12.3, "arrhenius_activation_energy_eV_at_250_C": {"r²SCAN+rVV10": 1.29, "rev-vdW-DF2": 1.48, "optB88-vdW": 1.43, "HSE06-D3(BJ)": 1.56}, "log10_rate_constant_per_second": {"r²SCAN+rVV10": [-3.1, -0.2, 1.8, 3.3], "rev-vdW-DF2": [-5.3, -2.0, 2.0], "optB88-vdW": [-4.8, -1.6, 2.3], "HSE06-D3(BJ)": [-6.3, -2.8, 1.4]}}, "log10_reverse_rate_constant_per_second": {"r²SCAN+rVV10": [5.2, 6.7, 7.7, 8.5], "rev-vdW-DF2": [8.0, 8.8, 9.4], "optB88-vdW": [6.9, 8.1, 8.9, 9.5], "HSE06-D3(BJ)": [6.1, 7.5, 8.4, 9.0]}, "desorption_of_its_by_product": {"log10_prefactor_per_second_at_250_C": 15.9, "arrhenius_activation_energy_eV_at_250_C": {"r²SCAN+rVV10": 0.49}, "log10_rate_constant_per_second": {"r²SCAN+rVV10": [10.0, 11.1, 11.9, 12.4], "rev-vdW-DF2": [12.8, "at once", "at once", "at once"], "optB88-vdW": [12.5, "at once", "at once", "at once"], "HSE06-D3(BJ)": ["at once", "at once", "at once", "at once"]}}, "log10_chance_that_a_colliding_molecule_reacts_before_it_leaves": {"r²SCAN+rVV10": [-10.8, -9.9, -8.7], "rev-vdW-DF2": [-15.5, -13.6, -12.3, -11.4], "optB88-vdW": [-12.3, -11.1, -10.2, -9.5], "HSE06-D3(BJ)": [-12.8, -11.4, -10.5]}, "log10_rate_per_site_per_second_if_it_were_the_only_reaction": {"r²SCAN+rVV10": [-6.6, -5.7, -5.1, -4.6], "rev-vdW-DF2": [-11.3, -9.5, -7.3], "optB88-vdW": [-8.1, -6.9, -6.1, -5.5], "HSE06-D3(BJ)": [-8.6, -7.3, -6.4, -5.7]}}, {"equation": "O–H* + Mo(cht)(CO)₃ → O–Mo(CO)₃(cht·H)*", "note": "By r²SCAN+rVV10 at 150 °C its product mostly falls back, so its rate rests on the assumed further step, and would be higher if that is quicker.", "vibrations": "calculated and estimated", "over_its_transition_state_from_the_bound_molecule": {"log10_prefactor_per_second_at_250_C": 11.8, "arrhenius_activation_energy_eV_at_250_C": {"r²SCAN+rVV10": 0.52, "optB88-vdW": 0.67, "HSE06-D3(BJ)": 0.87}, "log10_rate_constant_per_second": {"rev-vdW-DF2": [3.5, 5.0, 6.1, 6.9], "optB88-vdW": [3.8, 5.3, 6.4, 7.1], "HSE06-D3(BJ)": [1.5, 3.4, 4.8, 5.7]}}, "log10_reverse_rate_constant_per_second": {"rev-vdW-DF2": [8.5, 9.3, 9.9, 10.4], "optB88-vdW": [8.0, 9.0, 9.6, 10.1], "HSE06-D3(BJ)": [8.9, 9.7, 10.2, 10.6]}, "log10_rate_of_first_reaching_its_product_per_site_per_second": {"rev-vdW-DF2": [-2.5, -2.5, -2.4, -2.4], "optB88-vdW": [0.5, 0.0, -0.4, -0.6], "HSE06-D3(BJ)": [-0.8, -1.1, -1.4]}, "log10_rate_per_site_per_second_if_it_were_the_only_reaction": {"r²SCAN+rVV10": [-6.1, -7.9, -9.1, -9.9], "rev-vdW-DF2": [-11.0, -11.8, -12.4, -12.8], "optB88-vdW": [-7.5, -9.0, -10.0, -10.7], "HSE06-D3(BJ)": [-9.7, -10.8, -11.5, -12.0], "spread": [4.9, 3.9, 3.3, 2.9]}}, {"equation": "Mo(cht)(CO)₃ → C₁₀H₇MoO₃* + H*, by C–H scission", "note": "By r²SCAN+rVV10 at 150 °C its product mostly falls back, so its rate rests on the assumed further step, and would be higher if that is quicker.", "vibrations": "calculated and estimated", "over_its_transition_state_from_the_bound_molecule": {"log10_prefactor_per_second_at_250_C": 11.8, "log10_rate_constant_per_second": {"r²SCAN+rVV10": [-5.5, -2.2, 0.0, 1.6], "rev-vdW-DF2": [-5.5, -2.2, 0.1, 1.7], "optB88-vdW": [-6.2, -2.8, -0.5, 1.2], "HSE06-D3(BJ)": [-3.3, -0.9, 0.9]}}, "log10_rate_per_site_per_second_if_it_were_the_only_reaction": {"rev-vdW-DF2": [-21.1, -20.0, -19.2, -18.7], "optB88-vdW": [-19.1, -18.4, -17.9, -17.5], "HSE06-D3(BJ)": [-18.4, -17.8, -17.4, -17.1]}}]}, "run_times": ["placing of the adsorbate's starts, by geometry alone: 6 s on 4 vCPUs (Intel Xeon).", "relaxations with a learned potential, and not DFT, 2 runs (142 atoms): 2 to 47 s each on one shared H100.", "anneals by molecular dynamics, and relaxations with a learned potential, and not DFT, 4 runs (140 to 142 atoms): 30 to 113 s each on one shared H100.", "search for poses with the learned potential PET-MAD-S 1.6.0 and D3 (142 atoms): 1,482 s on 16 vCPUs (AMD EPYC).", "r²SCAN+rVV10 relaxation, with the learned potential PET-MAD choosing the steps, 15 runs (120 to 142 atoms): 45 to 494 s each on 16 vCPUs (AMD EPYC, Intel Xeon).", "r²SCAN+rVV10 single point, with a search for lower electronic states, 18 runs (120 to 142 atoms): 110 to 830 s each on 16 vCPUs (AMD EPYC, Intel Xeon).", "r²SCAN+rVV10 relaxation of a molecule in the DFT code, with the learned potential PET-MAD choosing the steps (22 atoms): 38 s on 16 vCPUs (AMD EPYC).", "r²SCAN+rVV10 single point of a molecule in the DFT code, with a search for lower electronic states (22 atoms): 77 s on 16 vCPUs (AMD EPYC).", "search for the step's paths with the learned potential PET-MAD and D3(BJ), 3 runs (142 atoms): 3,241 to 6,713 s each on 32 vCPUs (Intel Xeon).", "first guesses at the step's saddles with the learned potential PET-MAD and D3(BJ), 3 runs (142 atoms): 315 to 393 s each on 16 vCPUs (Intel Xeon).", "searches for saddles and their ends with a learned potential, and not DFT, 9 runs (142 atoms): 13 to 376 s each on one shared H100.", "turning groups about their bonds, with no energies, 3 runs: 3 s each on 4 vCPUs (AMD EPYC).", "checks of the proposed structures with the learned potential PET-MAD and D3(BJ), 3 runs (142 atoms): 211 to 1,208 s each on 8 vCPUs (Intel Xeon).", "r²SCAN+rVV10 search for saddles and their ends in the DFT code, with the learned potential PET-MAD choosing the steps, 3 runs (142 atoms): 2,164 to 6,697 s each on 32 vCPUs (Intel Xeon).", "r²SCAN+rVV10 search for saddles and their ends in the DFT code, with the learned potential PET-MAD choosing the steps, 2 runs (142 atoms): 1,795 to 2,652 s each on 16 vCPUs (AMD EPYC, Intel Xeon).", "rev-vdW-DF2 single point of a molecule in the DFT code, with a search for lower electronic states (22 atoms): 23 s on 16 vCPUs (AMD EPYC).", "optB88-vdW single point of a molecule in the DFT code, with a search for lower electronic states (22 atoms): 21 s on 16 vCPUs (AMD EPYC).", "HSE06-D3(BJ) single point of a molecule in the DFT code, with a search for lower electronic states (22 atoms): 9 s on one H200.", "rev-vdW-DF2 single point, with a search for lower electronic states, 2 runs (120 to 142 atoms): 61 to 92 s each on 16 vCPUs (AMD EPYC).", "optB88-vdW single point, with a search for lower electronic states, 2 runs (120 to 142 atoms): 51 to 92 s each on 16 vCPUs (AMD EPYC).", "HSE06-D3(BJ) single point, with a search for lower electronic states (120 atoms): 22 s on one H200.", "rev-vdW-DF2 single points on 3 structures in the DFT code, with a search for lower electronic states, 2 runs (142 atoms): 238 to 383 s each on 16 vCPUs (AMD EPYC).", "optB88-vdW single points on 3 structures in the DFT code, with a search for lower electronic states, 2 runs (142 atoms): 245 to 291 s each on 16 vCPUs (AMD EPYC).", "HSE06-D3(BJ) single points on 3 structures in the DFT code, with a search for lower electronic states, 2 runs (142 atoms): 3,332 to 4,495 s each on 16 vCPUs (Intel Xeon).", "r²SCAN+rVV10 relaxation of a molecule in the DFT code, with the learned potential PET-MAD choosing the steps (2 atoms): 56 s on 8 vCPUs (Intel Xeon).", "r²SCAN+rVV10 single point of a molecule in the DFT code, with a search for lower electronic states (2 atoms): 70 s on 8 vCPUs (Intel Xeon).", "rev-vdW-DF2 single point of a molecule in the DFT code, with a search for lower electronic states (2 atoms): 15 s on 8 vCPUs (AMD EPYC).", "optB88-vdW single point of a molecule in the DFT code, with a search for lower electronic states (2 atoms): 15 s on 8 vCPUs (AMD EPYC).", "HSE06-D3(BJ) single point of a molecule in the DFT code, with a search for lower electronic states (2 atoms): 17 s on 8 vCPUs (AMD EPYC).", "rev-vdW-DF2 single points on 4 structures in the DFT code, with a search for lower electronic states (142 atoms): 585 s on 16 vCPUs (Intel Xeon).", "optB88-vdW single points on 4 structures in the DFT code, with a search for lower electronic states (142 atoms): 358 s on 16 vCPUs (AMD EPYC).", "HSE06-D3(BJ) single points on 4 structures in the DFT code, with a search for lower electronic states (142 atoms): 3,361 s on 16 vCPUs (AMD EPYC).", "r²SCAN+rVV10 force constants by finite differences in the DFT code, 25 runs (22 to 142 atoms): 141 to 5,286 s each on 16 vCPUs (AMD EPYC, Intel Xeon).", "HSE06-D3(BJ) single point, with a search for lower electronic states (142 atoms): 1,519 s on 16 vCPUs (Intel Xeon).", "r²SCAN+rVV10 force constants by finite differences in the DFT code (2 atoms): 93 s on 8 vCPUs (Intel Xeon)."]}